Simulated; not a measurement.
{"formula": "Ba5Bi2O10", "space_group": "Cc", "property": "point defect", "of": {"defect": "interstitial Bi"}, "method": {"name": "r²SCAN supercell at one k-point, searched from several starting structures in PBEsol, corrected for its size, and set against HSE06's band edges", "program": "VASP 6.6.1, with our DFT code for the band edges and the permittivity, and pydefect 0.10.1 for the correction"}, "notes": ["Charges from +3 to +1 were calculated, in a supercell of 102 atoms whose images lie 10.8 Å apart. There, at one mean-value k-point, away from Γ, VASP relaxed twelve defect structures with PBEsol, and then, with r²SCAN, the best at each charge that the defect held. A relaxation stops, often at its first step in the second functional, once it is predicted to gain under 4 meV more in the first or 8 meV in the second, and that gain is counted. One that runs out of steps may have up to 50 meV left. The size correction (after Kumagai and Oba) uses a static permittivity of 18 to 23 by axis.", "Each charge's spin was chosen at a k-point that splits degenerate levels, and in PBEsol unless another came close there, so a higher one may be the true one. Only its likeliest places were calculated, so a lower one may have been missed. Only the nearest neighbours are listed, so longer bonds may be left out.", "The remaining notes are on the crystal's structure and ground state.", "The gap in r²SCAN is typically 20 to 30% too narrow, by our tests."], "caution": "Some of these results are doubtful; see the notes after them.", "values": {"stable_charges": null, "transition_levels": null, "formation_energy_with_fermi_level_at_valence_band_top_eV": null, "formation_energy_with_fermi_level_in_mid_gap_eV": null}, "structure": {"cell": {"a": 6.254, "b": 10.869, "c": 18.474, "beta": 88.55}, "sites": [["Ba", "4a", 0, 0.0088, 0], ["Ba", "4a", 0.0223, 0.0145, 0.7442], ["Ba", "4a", 0.0226, 0.3175, 0.8951], ["Ba", "4a", 0.0475, 0.3409, 0.3507], ["Ba", "4a", 0.505, 0.1685, 0.6235], ["Bi", "4a", 0.0241, 0.3473, 0.7042], ["Bi", "4a", 0.4951, 0.1716, 0.0416], ["O", "4a", 0.0899, 0.4811, 0.2439], ["O", "4a", 0.182, 0.2136, 0.4779], ["O", "4a", 0.2532, 0.3829, 0.6112], ["O", "4a", 0.2119, 0.2353, 0.0032], ["O", "4a", 0.2562, 0.2541, 0.7586], ["O", "4a", 0.2699, 0.1843, 0.2745], ["O", "4a", 0.3157, 0.067, 0.1256], ["O", "4a", 0.4463, 0.4184, 0.3729], ["O", "4a", 0.5182, 0.0174, 0.9781], ["O", "4a", 0.4655, 0.3077, 0.132]], "relaxed_in": "r²SCAN", "starting_structure": "a guess, made by putting other elements into another crystal's structure, and relaxing or resizing it with learned potentials"}, "ground_state": {"method": "r²SCAN", "program": "our DFT code", "energy_above_hull_meV_per_atom": 5, "magnetic_order": "none"}, "notes_on_the_results": {"notes": ["The band edges are HSE06's, by our DFT code, 2.8 eV apart. Aligned by the mean electrostatic potential, HSE06's valence-band top lies 0.71 eV below r²SCAN's, and its conduction-band bottom 0.28 eV above r²SCAN's, whose gap is 1.80 eV with the supercell's settings. These values leave out spin–orbit coupling, which widens the ground state's gap by 0.02 eV. Unless it is said below, a deep level stays put while those edges move, so its depth changes by that edge's shift.", "The defect's levels aren't settled, since at a charge of +3 a run didn't finish or didn't settle.", "The study goes on without counting those runs of the defect, so none of the numbers below is settled. As the Fermi level rises through the gap, the defect's charge goes from +3 to +1, then 0. (+3/+1) lies 1.21 eV above the valence-band top and 1.58 eV below the conduction-band bottom. It takes more than one electron at once (negative U), and there the charge +2 lies 0.25 eV higher. (+1/0) isn't settled: at a charge of 0, its electron might trap itself in so polar a crystal, and no distortion that would trap it was calculated. It isn't known whether the defect can turn negative.", "At a charge of +3, it has 3 O at 2.01 to 2.28 Å, and 3 O atoms have moved 0.8 to 1.0 Å off their sites. At a charge of +1, it has 3 O at 2.05 to 2.29 Å, and 2 O atoms have moved 0.9 to 1.0 Å towards it.", "Formation energy, not settled: 2.73 eV with the Fermi level in mid-gap (−1.08 eV at the valence-band top and 4.10 eV or less at the conduction-band bottom), with a chemical potential, counted from the element at 0 K, of −2.54 eV for Bi, in equilibrium with solid BaO from the Materials Project, solid Ba₄Bi₂O₉ (structure by analogy) and solid Ba₂BiO₄ (structure by analogy). By these energies the crystal can't form from O₂ at 1000 K and 1 bar (−1.10 eV for O), so, of the growths that its competing phases allow, the one that needs the least of that gas is taken, whether or not it is the best. Where the energy is below zero, the defect would form until it had moved the Fermi level. These energies put the crystal 5 meV per atom above its competing phases of other formulas, which is within the functional's error, so it is taken as level with them, which narrows the chemical potentials' range or fixes them.", "At a charge of +2 the defect can capture a hole from the valence-band top, which frees 1.45 eV. Its luminescence isn't settled, since its levels aren't, so these numbers are only for information. The atoms then move, by 4.1 amu^½ Å in mass-weighted distance, and give 0.87 eV to phonons, so the emission peaks at 0.59 eV. Of that relaxation, 0.19 eV is the correction for the cell's size, mostly for the ions' polarisation beyond it. The motion and its forces are only those within the cell. By the forces that set off that motion, the phonons' mean energy is 36 meV, and so the Huang–Rhys factor is 24. That makes the band 0.42 eV wide at half its height in the cold, and 0.54 eV at 300 K. The two states' parabolas cross 0.10 eV up, which is the classical barrier to capture without light. Any error in HSE06's gap passes into these energies. This capture is at the level (+3/+2), 1.45 eV above the valence-band top and 1.33 eV below the conduction-band bottom. That isn't among the levels above, since the state at a charge of +2 misses being stable by 0.25 eV where it comes nearest. In that state, with one unpaired electron and 79% of the atoms' spin on four O and one Bi, it has 3 O at 2.03 to 2.32 Å, and 3 O atoms have moved 0.8 to 1.0 Å off their sites.", "At a charge of +3 at least one starting structure didn't settle, or rearranged the whole cell, and is left out. The search stops at a charge of +3, though the defect has more electrons to lose. So a level may be missing, and the formation energy too high where the Fermi level is low.", "These further numbers aren't settled. With a calculated band mass of 0.64 free-electron masses, a hydrogen-like model would bind the electron at a charge of 0 by roughly 0.024 eV.", "The remaining notes are on the crystal's structure and ground state.", "The crystal's relaxation moved far from the starting structure."], "on_the_method": {"known_error": "This sort of defect wasn't checked systematically, but donors' levels deeper than 0.1 eV were 0.4 eV from measured ones on average, and anion vacancies' 0.6 eV; formation energies were 0.5 eV off for Schottky and Frenkel pairs, nearly all in halides, and a like calculation of neutral oxygen vacancies was 0.8 eV off."}}, "run_times": {"this_property": ["Our DFT code, r²SCAN single point (34 atoms, 16 k-points): 43 s on 4 vCPUs (Intel Xeon).", "Our DFT code, HSE06 single point with band energies (34 atoms, 16 k-points, bands at 1 k-point): 4.3 min on 32 vCPUs (Intel Xeon).", "Our DFT code, r²SCAN single point with band energies (34 atoms, 30 k-points, bands at 4 k-points): 26 s on 16 vCPUs (Intel Xeon).", "Our DFT code, r²SCAN DFPT Γ-point phonons, permittivity and Born charges with their ground state (34 atoms, 30 k-points, further k-points of its own for the field's response): 3.1 min on 16 vCPUs (AMD EPYC).", "pydefect, finite-size charge corrections, 16 runs: 2 to 4 s each on 4 vCPUs, summing to 46 s.", "Its runs, timed or not, include those on the perfect crystal, and any on an element, but not those behind its hull of competing phases."]}}